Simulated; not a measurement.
{"formula": "MnSbS3", "space_group": "Pnma", "property": "Bader charges", "method": {"name": "r²SCAN+rVV10, with Bader's analysis of the density", "program": "our DFT code", "known_error": "In our tests on over 100 crystals, our DFT code's and VASP's mean charges of an element differed by 0.01 e in the median, and by about 0.3 e at most, in perchlorates, where our DFT code's match a calculation with all the electrons."}, "notes": ["Sites are numbered by element in the order of the structure's list, and are given only where an element's atoms differ by 0.05 e or more.", "A Bader charge is not an oxidation state: in a salt it's usually smaller, and in an alloy it also counts how the atoms share the space.", "Our own script averages the atoms' charges, and gives any maximum of the density on a bond between two like atoms of a non-metal or metalloid to those atoms.", "Electrons between the atoms, as in an electride, count as an atom's unless the density has a maximum there.", "The values leave out spin–orbit coupling.", "The remaining notes are on the crystal's structure and ground state.", "r²SCAN+rVV10 can give a metal moments that are too large, or that the real one lacks, and can choose the wrong order."], "caution": "The crystal's structure or ground state is in some doubt; see the notes after the results.", "structure": {"cell": {"a": 8.684, "b": 3.737, "c": 12.821}, "sites": [["Mn", "4c", 0.1448, 0.25, 0.0432], ["Sb", "4c", 0.0223, 0.25, 0.6474], ["S", "4c", 0.1661, 0.25, 0.4785], ["S", "4c", 0.2878, 0.25, 0.2008], ["S", "4c", 0.5065, 0.25, 0.6076]], "relaxed_in": "r²SCAN+rVV10", "starting_structure": "a calculated one from the Alexandria database"}, "values": {"mean_charges_e": {"Mn": 1.32, "Sb": 1.29, "S": -0.87}, "charges_of_unlike_sites_e": {"S1": -0.92, "S2": -0.82, "S3": -0.88}, "mean_basin_volumes_Å3": {"Mn": 10.1, "Sb": 21.3, "S": 24.2}}, "ground_state": {"method": "r²SCAN+rVV10", "program": "our DFT code", "energy_above_hull_meV_per_atom": 6, "magnetic_order": "antiferromagnetic"}, "notes_on_the_results": {"notes": ["The remaining notes are on the crystal's structure and ground state.", "Against the structure on which the magnetic orders were first compared, the lowest one's relaxation strains the crystal by up to 1.2% and shifts atoms by up to 0.07 Å.", "The ground state's bands, in r²SCAN+rVV10, touch or overlap only slightly, and that functional can close a real gap."]}, "run_times": {"this_property": ["Our DFT code, r²SCAN+rVV10 single point with Bader charges (40 atoms, 112 k-points, spin-polarised): 2.4 min on 16 vCPUs (AMD EPYC)."]}}